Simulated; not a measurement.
{"formula": "Ti4Mn2Ga5", "space_group": "P2/m", "property": "Bader charges", "method": {"name": "r²SCAN, with Bader's analysis of the density", "program": "our DFT code", "known_error": "In our tests on over 100 crystals, our DFT code's and VASP's mean charges of an element differed by 0.01 e in the median, and by about 0.3 e at most, in perchlorates, where our DFT code's match a calculation with all the electrons."}, "notes": ["Sites are numbered by element in the order of the structure's list, and are given only where an element's atoms differ by 0.05 e or more.", "A Bader charge is not an oxidation state: in a salt it's usually smaller, and in an alloy it also counts how the atoms share the space.", "Our own script averages the atoms' charges, and gives any maximum of the density on a bond between two like atoms of a non-metal or metalloid to those atoms.", "Electrons between the atoms, as in an electride, count as an atom's unless the density has a maximum there.", "The remaining notes are on the crystal's structure and ground state.", "r²SCAN can give a metal moments that are too large, or that the real one lacks, and can choose the wrong order."], "caution": "The crystal's structure or ground state is in some doubt; see the notes after the results.", "values": {"mean_charges_e": {"Ti": 1.04, "Mn": -0.39, "Ga": -0.67}, "charges_of_unlike_sites_e": {"Ga1": -0.49, "Ga2": -0.71, "Ga3": -0.73}, "mean_basin_volumes_Å3": {"Ti": 11.8, "Mn": 15.7, "Ga": 18.5}}, "structure": {"cell": {"a": 6.831, "b": 2.824, "c": 8.924, "beta": 95.25}, "sites": [["Ti", "2m", 0.2046, 0, 0.5585], ["Ti", "2m", 0.3388, 0, 0.1091], ["Mn", "2n", 0.4455, 0.5, 0.3699], ["Ga", "1b", 0, 0.5, 0], ["Ga", "2n", 0.0769, 0.5, 0.2959], ["Ga", "2n", 0.31, 0.5, 0.8342]], "relaxed_in": "r²SCAN", "starting_structure": "a calculated one from the Alexandria database"}, "ground_state": {"method": "r²SCAN", "program": "our DFT code", "energy_above_hull_meV_per_atom": 120, "magnetic_order": "antiferromagnetic"}, "notes_on_the_results": {"notes": ["The remaining notes are on the crystal's structure and ground state.", "The crystal's relaxation moved far from the starting structure.", "Against the structure on which the magnetic orders were first compared, the lowest one's relaxation strains the crystal by up to 1.1% and shifts atoms by up to 0.08 Å."]}, "run_times": {"this_property": ["Our DFT code, r²SCAN single point with Bader charges (22 atoms, 320 k-points, spin-polarised): 2.2 min on 16 vCPUs (Intel Xeon)."]}}